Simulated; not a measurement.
{"formula": "ZrCu3Zn9", "space_group": "C2/m", "property": "orbital make-up of the electronic states", "method": {"name": "r²SCAN, with Löwdin's projections of the states", "program": "our DFT code", "known_error": "In our tests on 61 crystals, our DFT code and VASP agreed within 0.05 eV on a centre and 1 point on a share nine times in ten, but another choice of orbitals often changes a share by 10 to 60% of itself, and typically moves a centre by 0.1 eV, or by 0.3 for an early metal's d and 0.7 for a metal's p."}, "notes": ["Our DFT code projects the states on free atoms' orbitals, made orthogonal by Löwdin's method, and our own script averages over energy, so counts and shares are approximate.", "A shell's centre is the mean energy of the middle 80% of its filled states, over all its element's atoms, and its marks are the means around their 10% and 90% points. Its count includes its share of the bonds, so a formally empty shell has one too.", "In our tests against measurement (in arXiv:1505.05245 and arXiv:2007.11150), r²SCAN put the d states of Zn and Cd 1.6 to 3.2 eV too high.", "Energies are from the Fermi level, and states are counted down to −12 eV, or −17 for Zr 4d and Zn 3d. A shell may have gaps between its marks, so its centre is a mean and needn't be a level. Weight in a distant band can pull a mark far out, and the centre too.", "Densities of states are of both spins, and are converged to about 5%, except beside narrow peaks and in dips. Those at the Fermi level are averaged over about 0.1 eV, so beside a steep edge they take in its tail."], "caution": "Some of these results are doubtful; see the notes after them.", "structure": {"cell": {"a": 4.887, "b": 12.143, "c": 6.554, "beta": 111.79}, "sites": [["Zr", "2a", 0, 0, 0], ["Cu", "2d", 0, 0.5, 0.5], ["Cu", "4e", 0.25, 0.25, 0], ["Zn", "2c", 0, 0, 0.5], ["Zn", "8j", 0.103, 0.392, 0.2121], ["Zn", "8j", 0.177, 0.1754, 0.3433]], "relaxed_in": "r²SCAN", "starting_structure": "a guess, made by putting other elements into another crystal's structure, and relaxing or resizing it with learned potentials"}, "values": {"filled_shells": {"Zr 4d": {"electrons_per_atom": 3.8, "centre_eV": -1.81, "lower_mark_eV": -6.0, "upper_mark_eV": -0.3}, "Cu 3d": {"electrons_per_atom": 9.8, "centre_eV": -3.44, "lower_mark_eV": -4.6, "upper_mark_eV": -2.4}, "Zn 3d": {"electrons_per_atom": 10.0, "centre_eV": -7.61, "lower_mark_eV": -8.3, "upper_mark_eV": -7.0}}, "states_at_the_fermi_level_per_eV_per_atom": 0.29, "mean_states_per_eV_per_atom_in_ranges_from_the_fermi_level": {"−1.5 to 0 eV": 0.4, "−0.3 to 0 eV": 0.31, "0 to 0.3 eV": 0.27, "0 to 1.5 eV": 0.25}, "shares_at_the_fermi_level_percent": {"Zr 4d": 31, "Cu 3d": 7, "Zn 3d": 2, "the rest": 60}, "states_at_the_fermi_level_per_eV_per_atom_of_its_element": {"Zr 4d": 1.18, "Cu 3d": 0.086, "Zn 3d": 0.008}}, "ground_state": {"method": "r²SCAN", "program": "our DFT code", "energy_above_hull_meV_per_atom": 0, "magnetic_order": "none"}, "notes_on_the_results": {"notes": ["Within 1.5 eV of the Fermi level the density of states, per eV and atom and averaged over about 0.1 eV, is highest (0.44) at −0.55 eV. Within 1.5 eV of the Fermi level it is lowest (0.15) at the upper end of that range.", "The rest of the states lies in shells that aren't named, such as most elements' outer s, or in no orbital, as between the atoms. At the Fermi level it is so large that the named shells are a poor description. Most metals' empty p shells aren't projected on, so their neighbours' counts and shares take in part of that weight."]}, "run_times": {"this_property": ["Our DFT code, r²SCAN single point with density of states (13 atoms, 384 k-points, 2,816-point k-mesh for the density of states): 80 s on 16 vCPUs (AMD EPYC)."]}}